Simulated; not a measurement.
{"formula": "Ti2VSi2", "space_group": "P4/mbm", "property": "orbital make-up of the electronic states", "method": {"name": "r²SCAN, with Löwdin's projections of the states", "program": "our DFT code", "known_error": "In our tests on 61 crystals, our DFT code and VASP agreed within 0.05 eV on a centre and 1 point on a share nine times in ten, but another choice of orbitals often changes a share by 10 to 60% of itself, and typically moves a centre by 0.1 eV, or by 0.3 for an early metal's d and 0.7 for a metal's p."}, "notes": ["Our DFT code projects the states on free atoms' orbitals, made orthogonal by Löwdin's method, and our own script averages over energy, so counts and shares are approximate.", "A shell's centre is the mean energy of the middle 80% of its filled states, over all its element's atoms, and its marks are the means around their 10% and 90% points. Its count includes its share of the bonds, so a formally empty shell has one too.", "Energies are from the Fermi level, and states are counted down to −17 eV. A shell may have gaps between its marks, so its centre is a mean and needn't be a level. Weight in a distant band can pull a mark far out, and the centre too.", "Densities of states are of both spins, and are converged to about 5%, except beside narrow peaks and in dips. Those at the Fermi level are averaged over about 0.1 eV, so beside a steep edge they take in its tail.", "The rest of the states lies in shells that aren't named, such as most elements' outer s, or in no orbital, as between the atoms. Most metals' empty p shells aren't projected on, so their neighbours' counts and shares take in part of that weight."], "caution": "The crystal's structure or ground state is in some doubt; see the notes after the results.", "values": {"filled_shells": {"Ti 3d": {"electrons_per_atom": 3.1, "centre_eV": -1.82, "lower_mark_eV": -5.1, "upper_mark_eV": -0.4}, "V 3d": {"electrons_per_atom": 3.9, "centre_eV": -1.29, "lower_mark_eV": -3.7, "upper_mark_eV": -0.3}, "Si 3p": {"electrons_per_atom": 3.1, "centre_eV": -3.43, "lower_mark_eV": -6.6, "upper_mark_eV": -1.6}}, "states_at_the_fermi_level_per_eV_per_atom": 0.4, "mean_states_per_eV_per_atom_in_ranges_from_the_fermi_level": {"−1.5 to 0 eV": 0.91, "−0.3 to 0 eV": 0.64, "0 to 0.3 eV": 0.38, "0 to 1.5 eV": 0.64}, "shares_at_the_fermi_level_percent": {"Ti 3d": 55, "V 3d": 35, "Si 3p": 5, "the rest": 5}, "states_at_the_fermi_level_per_eV_per_atom_of_its_element": {"Ti 3d": 0.55, "V 3d": 0.7, "Si 3p": 0.053}}, "structure": {"cell": {"a": 6.452, "c": 3.476}, "sites": [["Ti", "4g", 0.1721, 0.6721, 0], ["V", "2b", 0, 0, 0.5], ["Si", "4h", 0.3706, 0.8706, 0.5]], "relaxed_in": "r²SCAN", "starting_structure": "a calculated one from the Alexandria database"}, "ground_state": {"method": "r²SCAN", "program": "our DFT code", "energy_above_hull_meV_per_atom": 56, "magnetic_order": "antiferromagnetic", "kind_of_order_is_decided_in_this_method": false}, "notes_on_the_results": {"notes": ["Within 1.5 eV of the Fermi level the density of states, per eV and atom and averaged over about 0.1 eV, is highest (1.21) at −1.20 eV. It stays above half of that from −1.53 to −0.12 eV, which reaches beyond those 1.5 eV. Within 1.5 eV of the Fermi level it is lowest (0.36) at +0.10 eV.", "The remaining notes are on the crystal's structure and ground state.", "The magnetic order is undecided, since the lowest states are too close to rank with confidence. Only some starts reach its moments, and DFT often gives such a metal moments that the real one lacks, so this one's may not be real."]}, "run_times": {"this_property": ["Our DFT code, r²SCAN single point with density of states (20 atoms, 180 k-points, 950-point k-mesh for the density of states, spin-polarised): 2.0 min on 16 vCPUs (AMD EPYC)."]}}